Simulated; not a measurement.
{"formula": "Ni9O10", "space_group": "P-1", "property": "refractive index and optical absorption", "method": {"name": "r²SCAN+U by independent particles, moved to HSE06's gap, without excitons, local fields, phonons or spin–orbit coupling", "program": "dft", "known_error": "We have no test on magnets, and in our tests on 54 other crystals with direct gaps over 1.2 eV, it missed the refractive index measured below the gap by 3% on average."}, "notes": ["HSE06 can hold up moments and open a false gap in a compound that is really a metal, as many with one d electron or a mixed valence are.", "The onsets share the error of HSE06's gap. In our tests on 44 magnetic insulators of 3d metals, HSE06 missed the measured gap, mostly an edge of absorption, by 0.7 eV on average, and was usually too wide.", "The remaining notes are on the crystal's structure and ground state.", "In our tests on oxides of divalent Mn or Ni, the gap in r²SCAN with a U was mostly too narrow, by up to 1.8 eV.", "r²SCAN+U can choose the wrong magnetic order, or give one to a crystal that really has none."], "caution": "Some of these results are doubtful; see the notes after them.", "values": {"refractive_index_at_long_wavelengths": 2.44, "electronic_permittivity": 5.95, "refractive_index_at_589_nm": 2.93, "refractive_index_at_589_nm_by_polarisation": {"at 13° from c": 2.47, "at 21° from a": 2.98, "at 34° from b": 3.28}, "birefringence_at_long_wavelengths": 0.287, "birefringence_at_589_nm": 0.812, "abbe_number": null, "onset_of_direct_absorption_at_1_per_μm_eV": 2.0, "onset_above_band_gap_eV": 0.17, "onset_of_direct_absorption_at_10_per_μm_eV": 2.27, "direct_absorption_at_589_nm_per_μm": 5.5, "efficiency_of_an_ideal_solar_cell_0.5_μm_thick_by_direct_absorption_percent": 20.3}, "structure": {"cell": {"a": 5.072, "b": 5.848, "c": 6.625, "alpha": 102.81, "beta": 98.16, "gamma": 106.9}, "sites": [["Ni", "1a", 0, 0, 0], ["Ni", "2i", 0.1989, 0.8934, 0.392], ["Ni", "2i", 0.2031, 0.4035, 0.3935], ["Ni", "2i", 0.39, 0.7949, 0.7991], ["Ni", "2i", 0.4024, 0.3036, 0.8047], ["O", "2i", 0.1105, 0.9421, 0.7017], ["O", "2i", 0.1192, 0.4616, 0.6889], ["O", "2i", 0.3277, 0.8868, 0.1137], ["O", "2i", 0.3316, 0.3349, 0.1085], ["O", "2i", 0.4974, 0.2462, 0.5053]], "relaxed_in": "r²SCAN+U (U = 2.4 eV on Ni)", "starting_structure": "a calculated one from the Materials Project"}, "ground_state": {"method": "r²SCAN+U", "program": "dft", "energy_above_hull_meV_per_atom": 42, "magnetic_order": "antiferromagnetic"}, "notes_on_the_results": {"notes": ["Every transition is moved up by 1.25 eV, which makes the least direct gap 2.00 eV, as in HSE06. The band gap in HSE06 is 1.84 eV, and without phonons nothing is absorbed between the two.", "The transition across r²SCAN+U's least direct gap is weak: its Kane energy 2|p|²/m is 0.04 eV, as a mean over polarisations. No transition at that point up to 3.0 eV higher has a mean Kane energy of 1 eV.", "The polarisations' onsets lie close together: their spread, from where one reaches 1 per μm to where all do, is 0.07 eV.", "Up to 9 eV, the mean ε₂, smoothed, has peaks of 3.6 at 2.7 eV and 8.3 at 5.8 eV.", "Light of 589 nm lies above the direct gap, so the index there is the real part of a complex one, which we haven't tested and which can change fast with the wavelength. The mean index doesn't rise from 656 nm to 486, where it is 2.76 and 2.70, so it has no Abbe number.", "Sunlight (AM1.5G) offers 18.6 mA/cm² above the band gap of 1.84 eV, of which a film 500 nm thick on a mirror, with no reflection at its front, absorbs 14.4 by direct transitions. With only the radiative loss of a perfect absorber with that gap, a film's efficiency would be 20.3%. That is as uncertain as the absorption near the edge.", "The shift exceeds the gap that it corrects, so the strength of the absorption near the edge is uncertain. Where that absorption is strong, the index is uncertain too, even at long wavelengths. In a magnet one shift for all transitions is crude, and those within an ion's own shell, which colour many such crystals, are missing."]}, "run_times": {"this_property": ["HSE06 single point with band energies (38 atoms, 24 k-points, bands at 3 k-points, spin-polarised): 1.9 min on 32 vCPUs (AMD EPYC).", "r²SCAN+U single point with independent-particle optics, 2 runs (38 atoms, 144 k-points, spin-polarised): 4.1 min (1 k-point for the optics, 136 empty bands) and 55 min (179 empty bands) on 16 vCPUs (AMD EPYC).", "Together these used 17 vCPU-hours."]}}